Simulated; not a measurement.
{"formula": "Li9NS3", "space_group": "Pm-3m", "property": "band gap", "method": {"name": "HSE06, without phonons or spin–orbit coupling, but for the values that name the coupling", "program": "dft", "known_error": "In our tests on 150 semiconductors to which it gave 1 to 4 eV, HSE06 missed the measured gap by 0.3 eV on average, and was up to about 1 eV too narrow in ionic ones."}, "values": {"band_gap_eV": 3.49, "gap_type": "direct", "valence_top_at": "Γ", "conduction_bottom_at": "Γ", "least_direct_gap_eV": 3.49, "band_gap_with_spin_orbit_eV": 3.48}, "structure": {"cell": {"a": 5.484}, "sites": [["Li", "1a", 0, 0, 0], ["Li", "8g", 0.2835, 0.2835, 0.2835], ["N", "1b", 0.5, 0.5, 0.5], ["S", "3d", 0.5, 0, 0]], "relaxed_in": "r²SCAN", "starting_structure": "a calculated one from the Materials Project"}, "ground_state": {"method": "r²SCAN", "program": "dft", "energy_above_hull_meV_per_atom": 6, "band_gap_eV": 2.95, "magnetic_order": "none"}, "notes_on_the_results": {"notes": ["The gap with spin–orbit coupling is HSE06's, less the 0.01 eV that the coupling takes from the gap in r²SCAN on this structure."]}, "run_times": {"this_property": ["HSE06 single point with band energies (13 atoms, 54 k-points, bands at 2 k-points): 9 s on 16 vCPUs (AMD EPYC).", "r²SCAN+SOC single point with band energies (13 atoms, 54 k-points, with a search for the band edges over many further k-points): 5 s on 16 vCPUs (AMD EPYC).", "Together these used 3.7 vCPU-minutes.", "Of these, the runs added for a study of the band edges with spin–orbit coupling (methods run: r²SCAN+SOC) used 80 vCPU-seconds.", "A calculation may also rest on runs that weren't added for it."]}}